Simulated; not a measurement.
{"formula": "CsCu2I3", "space_group": "Cmcm", "property": "spin–orbit splittings at the band edges", "method": {"name": "r²SCAN with spin–orbit coupling", "program": "dft", "known_error": "In our tests on 11 semiconductors with no atom heavier than tellurium, r²SCAN's split-off energies were typically 5% under the measured ones (in Carrier and Wei, arXiv:cond-mat/0403409), while its gaps are usually too narrow, and its spin splittings have had only one test against measurement (Sakano et al., arXiv:1205.3005)."}, "notes": ["The bands, and so the gap, were made self-consistent with spin–orbit coupling, with no atom moved.", "The crystal has an inversion, which with time reversal keeps every level twofold, so no band's spins are split.", "The remaining notes are on the crystal's structure and ground state.", "r²SCAN binds monovalent Cu in halides too weakly against divalent Cu and the metal, by 0.3 to 0.5 eV for each Cu atom in our tests against measurement. So it makes the real CuCl, CuBr and CuI unstable, and halides with less Cu too stable.", "r²SCAN+rVV10 puts Cu's and Ag's filled d levels too high, so such a compound's gap is typically 1 to 2 eV too narrow, and can close."], "caution": "Some of these results are doubtful; see the notes after them.", "structure": {"cell": {"a": 10.077, "b": 13.066, "c": 6.178}, "sites": [["Cs", "4c", 0, 0.1625, 0.25], ["Cu", "8e", 0.3709, 0, 0], ["I", "4c", 0, 0.63, 0.25], ["I", "8g", 0.2219, 0.8846, 0.25]], "relaxed_in": "r²SCAN+rVV10", "starting_structure": "a measured one from the Crystallography Open Database"}, "values": {"r²SCAN_gap_without_the_coupling_eV": 2.4, "r²SCAN_gap_with_the_coupling_eV": 2.34, "valence_top_at": "Γ", "conduction_bottom_at": "Γ", "valence_spin_splitting_meV": 0, "valence_spin_splitting_coefficient_α_eV_Å": 0, "conduction_spin_splitting_meV": 0, "conduction_spin_splitting_coefficient_α_eV_Å": 0}, "ground_state": {"method": "r²SCAN+rVV10", "program": "dft", "energy_above_hull_meV_per_atom": 6, "magnetic_order": "none"}, "notes_on_the_results": {"notes": ["Without the coupling, the valence edge at Γ has three levels within 485 meV. With it, the second pair of levels there lies 364 meV lower than the first, and the third 674 meV lower. The closest fit to one threefold level has a split-off energy of 373 meV. That doesn't count as a value, since levels so far apart may be unrelated, and fit by chance.", "Without the coupling, the conduction edge isn't a threefold level that lies clear of the other bands, so it gets no split-off energy."]}, "run_times": {"this_property": ["r²SCAN single point, 2 runs (12 atoms): 17 s (24 k-points) and 27 s (90 k-points) on 4 vCPUs (Intel Xeon).", "r²SCAN single point with band energies, 2 runs (12 atoms, 24 k-points): 17 s (bands at 9 k-points) and 23 s (bands at 33 k-points) on 4 vCPUs (Intel Xeon).", "r²SCAN+SOC single point with band energies (12 atoms, 24 k-points, with a search for the band edges over many further k-points): 29 s on 16 vCPUs (AMD EPYC).", "Together these used 13 vCPU-minutes."]}}